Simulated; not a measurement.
{"formula": "Mg3RuIr2Sn3", "space_group": "P-62m", "property": "Bader charges", "method": {"name": "r²SCAN, with Bader's analysis of the density", "program": "our DFT code", "known_error": "In our tests on over 100 crystals, our DFT code's and VASP's mean charges of an element differed by 0.01 e in the median, and by about 0.3 e at most, in perchlorates, where our DFT code's match a calculation with all the electrons."}, "notes": ["A Bader charge is not an oxidation state: in a salt it's usually smaller, and in an alloy it also counts how the atoms share the space.", "Our own script averages the atoms' charges, and gives any maximum of the density on a bond between two like atoms of a non-metal or metalloid to those atoms.", "Electrons between the atoms, as in an electride, count as an atom's unless the density has a maximum there.", "The values leave out spin–orbit coupling."], "values": {"mean_charges_e": {"Mg": 1.61, "Ru": -1.27, "Ir": -1.92, "Sn": 0.09}, "mean_basin_volumes_Å3": {"Mg": 5.7, "Ru": 22.0, "Ir": 28.8, "Sn": 21.2}}, "structure": {"cell": {"a": 7.547, "c": 3.252}, "sites": [["Mg", "3f", 0.3853, 0, 0], ["Ru", "1a", 0, 0, 0], ["Ir", "2d", "1/3", "2/3", 0.5], ["Sn", "3g", 0.7158, 0, 0.5]], "relaxed_in": "r²SCAN", "starting_structure": "a calculated one from the Alexandria database"}, "ground_state": {"method": "r²SCAN", "program": "our DFT code", "energy_above_hull_meV_per_atom": 49, "magnetic_order": "none"}, "run_times": {"this_property": ["Our DFT code, r²SCAN single point with Bader charges (9 atoms, 735 k-points): 36 s on 4 vCPUs (AMD EPYC)."]}}